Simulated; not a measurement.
{"formula": "La2H2TeS", "space_group": "P-3m1", "property": "relaxed structure and formation energy", "method": {"name": "r²SCAN", "program": "dft", "known_error": "On compounds other than oxides and halides in our tests, it missed measured formation enthalpies by 0.06 eV per atom and volumes by 1.6% on average. Its competing phases and elements may have used any of our builds. Put on one zero, their energies agreed within 0.13 meV per atom in nine of ten, but about one magnetic run in fifty ended in another state."}, "notes": ["A learned potential took the relaxation's first steps, and DFT finished it. No distortion of lower symmetry was looked for, except any that an order of spins or orbitals brings, so the crystal may be unstable against one.", "The values with spin–orbit coupling rest on a further run, with no atom moved. All the others leave it out.", "The hull is built from a list of measured and predicted phases of these elements, in the same method. Most of those were relaxed by a learned potential and then loosely by DFT, which in a few left the potential's cell as it was.", "The formation energy leaves out zero-point energy, which matters with so much hydrogen.", "Our list of phases has no other structure of this formula, so none was compared.", "The gap in r²SCAN is typically 20 to 30% too narrow, by our tests.", "With spin–orbit coupling a gap in r²SCAN is usually too narrow, so it needn't be nearer the real one than the gap without."], "values": {"formation_energy_eV_per_atom": -1.654, "energy_above_hull_meV_per_atom": 15, "cohesive_energy_eV_per_atom": 4.61, "band_gap_eV": 2.09, "gap_is_direct": true, "least_direct_gap_eV": 2.09, "density_g_per_cm3": 5.93, "volume_Å3_per_atom": 20.5, "magnetic_order": "none", "formation_energy_with_spin_orbit_eV_per_atom": -1.653, "band_gap_with_spin_orbit_eV": 1.88, "least_direct_gap_with_spin_orbit_eV": 1.88, "dimensions_of_bonding": 3, "is_polar": false, "nearest_neighbours_Å": {"La–H": 2.4, "La–S": 3.04, "H–Te": 3.27}, "neighbours": {"La": "3 H at 2.40 Å, 3 S at 3.04 Å and 3 Te at 3.29 Å", "H": "3 La at 2.40 Å", "Te": "6 H at 3.27 Å and 6 La at 3.29 Å", "S": "6 La at 3.04 Å"}, "lowest_mixture_of_other_formulas": [{"formula": "LaHS", "space_group": "P6_3/mmc", "share_of_atoms": 0.5, "formation_energy_eV_per_atom": -1.85, "structure_is_by_analogy": true}, {"formula": "LaHTe", "space_group": "P-6m2", "share_of_atoms": 0.5, "formation_energy_eV_per_atom": -1.489, "structure_is_from": "OQMD"}], "energy_above_that_mixture_meV_per_atom": 15}, "structure": {"cell": {"a": 4.154, "c": 8.229}, "sites": [["La", "2d", "1/3", "2/3", 0.2735], ["H", "2d", "1/3", "2/3", 0.7305], ["Te", "1a", 0, 0, 0], ["S", "1b", 0, 0, 0.5]], "relaxed_in": "r²SCAN", "before_relaxation": {"source": "a calculated one from the Alexandria database", "space_group": "P-3m1", "cell": {"a": 4.145, "c": 8.189}, "sites": [["La", "2d", "1/3", "2/3", 0.274], ["H", "2d", "1/3", "2/3", 0.7319], ["Te", "1a", 0, 0, 0], ["S", "1b", 0, 0, 0.5]]}}, "notes_on_the_results": {"notes": ["Through its 3 H, 3 Te and 3 S, La shares faces with 6 La, edges with 6 La, and corners with 6 La.", "The formation energy is relative to double hcp La, H₂ molecules, trigonal Te and orthorhombic S₈.", "The relaxed crystal is itself among the listed phases, one from Alexandria.", "No moments survive from a start with parallel spins.", "The band gap is direct, at Γ."]}, "run_times": {"relaxation_and_ground_state": ["The learned potential PET-MAD, first guess at the structure, which DFT may not use (6 atoms): 11 s on 4 vCPUs (Intel Xeon).", "r²SCAN single point, 3 runs (6 atoms): from 6 s (75 k-points) to 8 s (405 k-points) on 4 vCPUs (Intel Xeon), summing to 21 s.", "r²SCAN relaxation (6 atoms, 108 k-points, 6 steps): 10 s on 4 vCPUs (Intel Xeon).", "r²SCAN single point with band energies, 2 runs (6 atoms, 108 k-points): 5 s (bands at 4 k-points) and 8 s (bands at 81 k-points) on 4 vCPUs (Intel Xeon).", "r²SCAN+SOC single point with band energies (6 atoms, 75 k-points, bands at 8 k-points): 11 s on 4 vCPUs (Intel Xeon).", "r²SCAN+SOC single point with band energies (6 atoms, 75 k-points, with a search for the band edges over many further k-points): 5 s on 16 vCPUs (Intel Xeon).", "Together these used 5.7 vCPU-minutes."]}}